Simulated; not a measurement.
{"formula": "Zr4Co3Ge", "space_group": "Pm", "property": "magnetic moments under pressure", "method": {"name": "r²SCAN, from cells of slightly less and more volume with the shape and atoms relaxed, at 0 K", "program": "dft", "known_error": "In our tests of r²SCAN on three strongly magnetic metals, the net moment's fall with pressure was within 12% of the measured one in two of them, but three times too small in YFe₂, and in 29 crystals whose d ln m/d ln V was 1 or more, another meta-GGA found no magnetic order in half, and typically differed by a factor of two in the rest."}, "notes": ["The remaining notes are on the crystal's structure and ground state.", "r²SCAN puts the magnetic metals Cr, Fe and Co too low in energy beside many of their compounds, so one that has been made can seem unstable, most of all where that element is among its competing phases.", "r²SCAN can give a metal moments that are too large, or that the real one lacks, and can choose the wrong order."], "caution": "The crystal's structure or ground state is in some doubt; see the notes after the results.", "values": {"log_moment_slope_with_log_volume": 4.4, "hydrostatic_bulk_modulus_GPa": 124}, "structure": {"cell": {"a": 5.374, "b": 4.069, "c": 6.271, "beta": 91.02}, "sites": [["Zr", "1a", 0, 0, 0], ["Zr", "1a", 0.2442, 0, 0.4642], ["Zr", "1b", 0.5015, 0.5, 0.8335], ["Zr", "1b", 0.7097, 0.5, 0.3219], ["Co", "1a", 0.5205, 0, 0.098], ["Co", "1a", 0.7243, 0, 0.6154], ["Co", "1b", 0.212, 0.5, 0.1992], ["Ge", "1b", 0.0058, 0.5, 0.6956]], "relaxed_in": "r²SCAN", "starting_structure": "a calculated one from the Open Quantum Materials Database"}, "ground_state": {"method": "r²SCAN", "program": "dft", "energy_above_hull_meV_per_atom": 122, "magnetic_order": "ferrimagnetic", "kind_of_order_is_decided_in_this_method": false}, "notes_on_the_results": {"notes": ["With 2% less and more volume (steps of 0.02 in ln V), and the shape and atoms relaxed, in the same magnetic order, the pressure changes by +2.59 and −2.38 GPa, which is a bulk modulus of 124 GPa. Each 1% of volume changes a by 0.29%, b by 0.33% and c by 0.38%, and the angles too.", "The integral of the spin density's size, which is 0.54 μB per atom, changes by −9.18% when squeezed and by +8.42% when stretched, so d ln m/d ln V is 4.40. The net moment changes by −0.048 and +0.050 μB per formula unit.", "The remaining notes are on the crystal's structure and ground state.", "The magnetic order is undecided, since the lowest states are too close to rank with confidence."]}, "run_times": {"this_property": ["r²SCAN relaxation in a fixed cell, 7 runs (8 atoms, 630 k-points, spin-polarised): from 36 s (1 step) to 2.7 min (4 steps) on 16 vCPUs, summing to 10 min."]}}